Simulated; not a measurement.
{"formula": "BaCa3Pd", "space_group": "Cm", "property": "magnetic ground state among collinear orders", "method": {"name": "r²SCAN", "program": "dft", "known_error": "On metals with no moment on V to Ni or in an f shell in our tests, it told rightly whether a magnet has a net moment or is an antiferromagnet in 4 of 7, gave moments to 7 of 18 that have no magnetic order, and made weak magnets' moments several times too large. Its competing phases and elements may have used any of our builds. Put on one zero, their energies agreed within 0.13 meV per atom in nine of ten, but about one magnetic run in fifty ended in another state."}, "notes": ["The moments are spins alone, and a site's is that within a sphere whose radius is about 0.4 of its atom's shortest bond.", "A label such as Ba1 counts that element's sites, in the structure's order.", "r²SCAN can give a metal moments that are too large, or that the real one lacks, and can choose the wrong order."], "caution": "Some of these results are doubtful; see the notes after them.", "structure": {"cell": {"a": 14.268, "b": 8.313, "c": 7.12, "beta": 108.62}, "sites": [["Ba", "2a", 0, 0, 0], ["Ba", "2a", 0.2542, 0, 0.5426], ["Ca", "2a", 0.5069, 0, 0.0268], ["Ca", "2a", 0.745, 0, 0.5135], ["Ca", "4b", 0.2545, 0.2697, 0.0325], ["Ca", "4b", 0.5029, 0.2389, 0.5154], ["Pd", "2a", 0.6241, 0, 0.7694], ["Pd", "2a", 0.8846, 0, 0.3018]], "relaxed_in": "r²SCAN", "starting_structure": "a calculated one from the Alexandria database"}, "values": {"magnetic_order": "ferromagnetic", "kind_of_order_is_decided_in_this_method": false, "net_moment_μB_per_formula_unit": 0.42, "magnetisation_T": 0.025, "site_moments_μB": {"Ba1": 0.05, "Ba2": 0.11, "Pd1": 0.04}, "spin_polarisation_at_fermi_level_percent": -8, "list_of_orders": [{"order": "parallel spins", "energy_meV_per_magnetic_atom": 0}, {"order": "no moments", "energy_meV_per_magnetic_atom": 54}]}, "ground_state": {"method": "r²SCAN", "program": "dft", "energy_above_hull_meV_per_atom": 37}, "notes_on_the_results": {"notes": ["By their coarse meshes of k-points, the list's energies can be several meV off.", "The polarisation is averaged over about 0.1 eV, and is negative since it favours the minority spin.", "The magnetic order is undecided, since no order with opposed spins was tried. The values are for parallel spins.", "This is the lowest state found from two collinear starts. The list's distances and energies, per magnetic atom, are from rougher runs with fewer k-points, on the structure relaxed from parallel spins. With the two compared states relaxed and with the full k-points, the best other state lies 52 meV per magnetic atom higher. Most of the moment lies outside the spheres of the atoms that count as magnetic, so these energies aren't couplings between those atoms' spins. The atoms that count as magnetic here are half of the Ba."]}}